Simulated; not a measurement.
{"material": "amorphous Ga₇₈Si₂₂ oxide", "family": "amorphous oxide semiconductors", "design": {"base": "Ga", "second": "Si", "second_percent": 22, "third": null, "third_percent": 0, "fourth": null, "fourth_percent": 0}, "nominal_atomic_percent": {"Ga": 29.89, "O": 61.69, "Si": 8.43}, "method": "One cell of this glass, which learned potentials quenched from the melt and DFT then relaxed. One cell's values scatter about the glass's. Springs kept the hot anions from pairing. So fast a quench leaves more disorder than a real glass has, and the composition may really crystallise or unmix. VASP then calculated the cells in r²SCAN+rVV10 at one k-point, without spin. A cell counts as relaxed if no force is over 0.15 eV/Å. A learned potential proposes how the ions follow a strain or a field, and directions in which it slides are pinned. That can leave one cell's modulus a fifth too high. The moduli are Voigt's averages, an upper bound. Neighbours are counted within 1.32 times the cation's usual distance to its three nearest anions, and their means are over the cations. The mean bond length averages each kind of bond's median. The formation energy is from the elements' crystals and molecules, whose runs had their own cutoff and k-meshes, with no correction. The electrons' responses are plain r²SCAN's. The spectrum is of independent electrons on a finer mesh, with the empty bands raised by HSE06's shift. Tauc's line is fitted where α is 30,000 to 200,000 per cm, and no gap is given where it ends well below the cells' lowest transitions. The index is at 633 nm, from ε∞ in a finite field, with that spectrum's dispersion.", "check_against_measurements": {"summary": "Against measurements on dense films and bulk glasses of oxides and oxynitrides, this method's mean error, and its root-mean-square error in a change, were: density 1% low and 5% (45 cases); Young's modulus 18% low and 21% (29 cases); index 1% high and 3% (34 cases); dielectric constant κ 3% low and 37% (76 cases); Tauc gap 13% low and 23% (31 cases, and 1 with no value). Over amorphous materials of all sorts, they were 1% high and 2% for 50 bond lengths, and 1% high and 13% for 53 coordination numbers. No formation energy or thermal conductivity was compared.", "properties": {"density": {"bar": "met", "least_change_taken_as_resolved": "12%"}, "Young's modulus": {"bar": "missed, with an error in a change of 21% (23% among films), against a bar of 11% and 64% for predicting no change", "least_change_taken_as_resolved": "26%"}, "refractive index": {"bar": "missed, with an error in a change of 4.1% among films, against a bar of 3.5% and 19% for predicting no change", "least_change_taken_as_resolved": "7%"}, "dielectric constant κ": {"bar": "missed, with an error in a change of 37% (45% among films), against a bar of 15% and 90% for predicting no change", "least_change_taken_as_resolved": "57%"}, "mean bond length": {"bar": "missed, with an error in a change of 2.7% among films, against a bar of 2% and 22% for predicting no change", "least_change_taken_as_resolved": "4%"}, "mean coordination number": {"bar": "missed, with an error in a change of 13% (15% among films), against a bar of 10% and 69% for predicting no change", "least_change_taken_as_resolved": "17%"}}}, "atoms_in_the_cell": {"Ga": 30, "O": 63, "Si": 9}, "density_g_per_cm3": 4.439, "youngs_modulus_gpa": 98.288, "mean_coordination": 4.436, "mean_bond_length_angstrom": 1.835, "formation_energy_ev_per_atom": -2.207, "static_dielectric_constant": 9.559, "refractive_index": 1.782, "bulk_modulus_gpa": 74.398, "shear_modulus_gpa": 38.4, "electronic_dielectric_constant": 3.103, "hse06_gap_between_levels_at_gamma_ev": 4.061, "failures": [], "structure_from_the_learned_potential": {"cubic_cell_side_angstrom": 10.855, "positions_angstrom": {"Ga": [[9.506, 8.743, 4.53], [3.537, 4.313, 5.194], [3.984, 3.83, 8.556], [1.855, 8.901, 7.243], [10.189, 0.39, 5.595], [3.813, 10.276, 1.95], [0.58, 3.673, 5.427], [7.431, 10.596, 5.275], [4.264, 7.148, 8.195], [0.825, 10.551, 2.707], [2.998, 9.606, 10.027], [4.012, 10.309, 5.244], [6.427, 7.06, 5.761], [3.106, 2.14, 3.296], [7.532, 0.209, 9.468], [5.769, 2.802, 0.602], [6.451, 8.274, 2.909], [6.752, 0.198, 1.494], [1.647, 1.095, 6.893], [0.717, 3.306, 9.218], [8.053, 8.046, 9.727], [7.049, 5.864, 1.035], [0.406, 5.469, 0.625], [4.858, 1.967, 6.248], [3.112, 3.844, 0.478], [0.264, 2.497, 1.581], [0.278, 0.498, 9.752], [5.839, 4.013, 3.479], [8.883, 5.125, 9.133], [3.709, 7.135, 4.752]], "O": [[6.457, 4.234, 1.659], [1.478, 1.425, 2.515], [3.392, 0.767, 6.471], [5.772, 2.764, 7.68], [1.318, 4.022, 1.303], [9.908, 4.436, 4.893], [4.734, 2.725, 4.468], [4.739, 5.285, 4.204], [1.377, 9.989, 9.32], [3.122, 5.593, 8.273], [7.445, 5.706, 5.118], [8.494, 1.157, 4.532], [3.435, 8.799, 8.397], [10.652, 4.84, 9.784], [7.629, 3.567, 4.016], [5.612, 9.753, 2.104], [9.62, 5.736, 1.391], [9.305, 8.305, 0.508], [4.058, 2.788, 1.734], [0.63, 1.697, 8.29], [3.662, 0.015, 0.264], [3.082, 8.785, 5.604], [6.538, 1.214, 10.81], [0.88, 10.308, 6.634], [4.826, 6.709, 6.55], [3.33, 5.642, 0.567], [8.062, 3.34, 6.521], [5.109, 6.929, 9.757], [0.444, 1.847, 5.648], [1.246, 7.213, 7.529], [7.44, 7.88, 6.999], [0.967, 4.415, 7.165], [5.423, 7.929, 4.385], [2.133, 3.448, 4.326], [10.205, 7.965, 3.003], [5.707, 0.22, 5.676], [2.878, 7.005, 3.087], [6.929, 9.431, 9.949], [0.1, 2.109, 10.652], [7.917, 3.576, 9.174], [6.823, 1.732, 2.532], [8.918, 10.128, 6.221], [0.109, 10.42, 1.028], [1.001, 7.146, 1.039], [2.499, 3.306, 9.636], [4.881, 3.771, 10.188], [3.361, 8.132, 0.574], [8.407, 10.416, 1.713], [3.652, 0.319, 3.585], [9.507, 2.452, 2.405], [5.547, 6.933, 1.432], [7.686, 9.152, 4.098], [7.795, 7.1, 2.28], [10.638, 10.237, 4.114], [9.341, 10.668, 10.03], [2.492, 5.854, 5.643], [9.881, 7.57, 5.836], [7.793, 6.243, 10.233], [3.561, 3.353, 6.806], [9.437, 7.967, 8.587], [8.949, 5.707, 7.417], [2.181, 9.338, 2.339], [7.791, 1.182, 8.006]], "Si": [[8.374, 4.429, 5.354], [9.396, 7.259, 1.859], [7.41, 2.752, 7.883], [8.995, 7.341, 7.152], [8.218, 2.167, 3.294], [1.87, 5.791, 7.175], [9.486, 9.949, 0.657], [2.236, 7.744, 1.857], [4.375, 6.812, 0.317]]}}, "structure_relaxed_by_dft": {"cubic_cell_side_angstrom": 10.784, "positions_angstrom": {"Ga": [[9.468, 8.704, 4.46], [3.546, 4.302, 5.221], [4.036, 3.765, 8.558], [1.809, 8.884, 7.252], [10.12, 0.41, 5.575], [3.784, 10.295, 1.924], [0.61, 3.716, 5.372], [7.392, 10.483, 5.294], [4.237, 7.104, 8.169], [0.808, 10.524, 2.658], [2.989, 9.57, 9.952], [4.013, 10.183, 5.222], [6.284, 7.064, 5.643], [3.128, 2.158, 3.299], [7.439, 0.196, 9.41], [5.755, 2.779, 0.793], [6.369, 8.219, 2.854], [6.759, 0.196, 1.506], [1.663, 1.139, 6.803], [0.74, 3.309, 9.09], [7.906, 7.892, 9.659], [7.001, 5.787, 1.064], [0.45, 5.467, 0.559], [4.86, 1.949, 6.237], [3.132, 3.817, 0.487], [0.287, 2.508, 1.548], [0.27, 0.504, 9.66], [6.01, 4.278, 3.738], [8.883, 5.188, 8.977], [3.56, 7.083, 4.692]], "O": [[6.397, 4.256, 1.82], [1.509, 1.439, 2.477], [3.396, 0.739, 6.432], [5.733, 2.792, 7.704], [1.337, 4.029, 1.291], [9.885, 4.527, 4.878], [4.83, 2.846, 4.534], [4.596, 5.392, 4.169], [1.35, 9.882, 9.212], [3.106, 5.549, 8.28], [7.177, 5.567, 4.989], [8.435, 1.097, 4.521], [3.459, 8.777, 8.332], [10.629, 4.877, 9.642], [7.729, 3.559, 4.038], [5.564, 9.706, 2.041], [9.586, 5.658, 1.368], [9.229, 8.189, 0.426], [4.025, 2.7, 1.727], [0.607, 1.686, 8.197], [3.597, 0.102, 0.234], [2.984, 8.712, 5.587], [6.516, 1.21, 10.753], [0.857, 10.279, 6.566], [4.766, 6.636, 6.526], [3.291, 5.638, 0.555], [7.988, 3.216, 6.435], [5.123, 6.917, 9.723], [0.444, 1.885, 5.566], [1.208, 7.182, 7.57], [7.379, 7.812, 6.882], [0.923, 4.376, 7.199], [5.264, 8.009, 4.337], [2.162, 3.451, 4.296], [10.18, 7.936, 2.924], [5.686, 0.194, 5.692], [2.7, 6.936, 3.052], [6.836, 9.311, 9.789], [0.077, 2.122, 10.551], [8.003, 3.57, 9.069], [6.81, 1.739, 2.51], [8.901, 9.992, 6.206], [0.137, 10.322, 0.951], [0.965, 7.188, 0.915], [2.518, 3.238, 9.584], [4.921, 3.759, 10.225], [3.349, 8.125, 0.576], [8.379, 10.252, 1.692], [3.687, 0.356, 3.597], [9.491, 2.361, 2.408], [5.506, 6.914, 1.477], [7.611, 9.029, 4.097], [7.766, 7.044, 2.276], [10.565, 10.199, 4.069], [9.264, 10.536, 9.901], [2.392, 5.795, 5.657], [9.848, 7.474, 5.74], [7.664, 6.107, 10.163], [3.5, 3.302, 6.812], [9.275, 7.345, 8.549], [8.725, 5.494, 7.025], [2.18, 9.321, 2.337], [7.701, 1.137, 7.927]], "Si": [[8.388, 4.501, 5.499], [9.354, 7.184, 1.815], [7.387, 2.724, 7.847], [8.881, 7.173, 6.962], [8.197, 2.165, 3.316], [1.835, 5.758, 7.213], [9.444, 9.828, 0.599], [2.171, 7.743, 1.812], [4.353, 6.798, 0.338]]}}, "run_times": ["melt and quench on the learned potential PET-MAD-S 1.6, 3 runs (99 atoms): 1,923 to 3,446 s each on 16 vCPUs (AMD EPYC, Intel Xeon).", "r²SCAN+rVV10 relaxation in VASP, 6 runs (99 to 102 atoms): 546 to 1,692 s each on 16 vCPUs (AMD EPYC, Intel Xeon).", "r²SCAN response to a field in VASP, 4 runs (99 to 102 atoms): 1,362 to 1,978 s each on 16 vCPUs (AMD EPYC, Intel Xeon).", "r²SCAN+rVV10 force constants in VASP, 4 runs (99 to 102 atoms): 1,032 to 1,287 s each on 16 vCPUs (AMD EPYC, Intel Xeon).", "r²SCAN+rVV10 elastic constants in VASP, 6 runs (99 to 102 atoms): 1,612 to 2,698 s each on 16 vCPUs (AMD EPYC, Intel Xeon).", "HSE06 levels in VASP, 4 runs (99 to 102 atoms): 199 to 315 s each on 16 vCPUs (AMD EPYC, Intel Xeon).", "r²SCAN optical spectrum in VASP, 4 runs (99 to 102 atoms): 1,307 to 1,880 s each on 16 vCPUs (AMD EPYC, Intel Xeon).", "melt and quench on the learned potential PET-MAD-S 1.6 (with VASP's single points, to correct its pressure), 3 runs (102 atoms): 2,881 to 4,160 s each on 16 vCPUs (AMD EPYC)."]}